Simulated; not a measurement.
{"series": "Loss of H from InHₙF₃₋ₙ as a radical, in the gas", "what_changes": "the number of H ligands, n", "about": "These values are gathered from the members' own records, and the series may have further members that aren't given here. A pair of members is compared in the methods that have both. The methods disagree on it if two put it in opposite orders, each by more than any stated margin, and it's otherwise too close to tell if one is within that margin. Signs are counted likewise. A percentage is null where the mean size is within the margin. Agreement between methods doesn't show that they're right.", "quantities": [{"quantity": "the reaction's enthalpy at 298 K, in kJ/mol", "methods_and_checks": ["Single points, in Gaussian bases, on PBE0-D3(BJ) structures, with shared vibrational and spin–orbit terms. CCSD(T) is in a triple-zeta basis, with MP2's correction to quadruple zeta. A member may never have been made. The check that follows covers only the members that are marked as within it. On 36 measured main-group bond enthalpies (nearly all to H, halogens or alkyls, and none of them to Ga or In), ωB97M-V is off by a mean of 10 kJ/mol (3.1%), and passes the marks that were set beforehand."], "members": [{"member": "InHF2", "ωB97M-V": 291.6, "PBE0-D3(BJ)": 275.0, "r²SCAN-D4": 276.0, "ωB97M(2)": 287.6, "CCSD(T)": 291.2}, {"member": "InH2F", "ωB97M-V": 293.8, "PBE0-D3(BJ)": 277.2, "r²SCAN-D4": 277.2, "ωB97M(2)": 290.1, "CCSD(T)": 291.5}, {"member": "InH3", "ωB97M-V": 303.3, "PBE0-D3(BJ)": 288.2, "r²SCAN-D4": 289.4, "ωB97M(2)": 301.5, "CCSD(T)": 301.3}], "agreement": {"margin": 4.0, "all methods": {"on_each_member's_sign": {"agree": 3, "disagree": 0}, "on_each_pair's_order": {"agree": 2, "disagree": 0, "too_close_to_tell": 1}}, "PBE0-D3(BJ) against ωB97M-V": {"on_each_member's_sign": {"agree": 3, "disagree": 0}, "on_each_pair's_order": {"agree": 2, "disagree": 0, "too_close_to_tell": 1}, "mean_difference": -16.1, "mean_absolute_difference_as_percent_of_the_mean_size": 5.4, "mean_absolute_difference_in_changes_between_members_as_percent_of_their_mean_size": 12.8}, "r²SCAN-D4 against ωB97M-V": {"on_each_member's_sign": {"agree": 3, "disagree": 0}, "on_each_pair's_order": {"agree": 2, "disagree": 0, "too_close_to_tell": 1}, "mean_difference": -15.4, "mean_absolute_difference_as_percent_of_the_mean_size": 5.2, "mean_absolute_difference_in_changes_between_members_as_percent_of_their_mean_size": 23.1}, "ωB97M(2) against ωB97M-V": {"on_each_member's_sign": {"agree": 3, "disagree": 0}, "on_each_pair's_order": {"agree": 2, "disagree": 0, "too_close_to_tell": 1}, "mean_difference": -3.17, "mean_absolute_difference_as_percent_of_the_mean_size": 1.1, "mean_absolute_difference_in_changes_between_members_as_percent_of_their_mean_size": 18.8}, "CCSD(T) against ωB97M-V": {"on_each_member's_sign": {"agree": 3, "disagree": 0}, "on_each_pair's_order": {"agree": 2, "disagree": 0, "too_close_to_tell": 1}, "mean_difference": -1.57, "mean_absolute_difference_as_percent_of_the_mean_size": 0.5, "mean_absolute_difference_in_changes_between_members_as_percent_of_their_mean_size": 16.2}}}, {"quantity": "the length of the bond that breaks, in Å", "methods_and_checks": ["Relaxed in PBE0-D3(BJ), in the DFT code. On 33 measured gas-phase bond lengths, PBE0-D3(BJ) is off by a mean of 0.009 Å (0.5%), and passes the marks that were set beforehand."], "members": [{"member": "InHF2", "PBE0-D3(BJ)": 1.682}, {"member": "InH2F", "PBE0-D3(BJ)": 1.704}, {"member": "InH3", "PBE0-D3(BJ)": 1.725}]}]}